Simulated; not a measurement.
{"formula": "Mg8RhCu2", "space_group": "C2/m", "property": "plasma frequency and Fermi velocity", "method": {"name": "r²SCAN", "program": "The DFT code and BoltzTraP2 26.3.1", "known_error": "In our tests on 28 metals, its plasma frequencies missed the measured ones by 13% in the median and were mostly too high, most of all in the magnets Fe and FeSn, at 1.7 and 2.6 times the measured."}, "notes": ["BoltzTraP2 interpolated the bands from 6344 irreducible k-points. The sums over the Fermi surface are at 300 K, without spin–orbit coupling. The plasma frequency is Drude's, unscreened. All electrons are taken to have one mean free path λ, which isn't calculated. Correlations that make electrons heavier are left out."], "values": {"plasma_frequency_eV": 5.74, "rms_fermi_velocity_1e5_m_per_s": 8.23, "resistivity_times_mean_free_path_1e-16_ohm_m2": 12.8, "lowest_plasma_frequency_eV": 4.92, "highest_plasma_frequency_eV": 6.28, "resistivity_times_mean_free_path_along_best_axis_1e-16_ohm_m2": 10.8, "resistivity_times_mean_free_path_along_worst_axis_1e-16_ohm_m2": 16.9}, "structure": {"cell": {"a": 14.793, "b": 4.492, "c": 6.486, "beta": 111.63}, "sites": [["Mg", "4i", 0.1044, 0, 0.4417], ["Mg", "4i", 0.1669, 0, 0.9336], ["Mg", "4i", 0.3204, 0, 0.7466], ["Mg", "4i", 0.4736, 0, 0.2205], ["Rh", "2a", 0, 0, 0], ["Cu", "4i", 0.3119, 0, 0.3243]], "relaxed_in": "r²SCAN", "starting_structure": "a calculated one from the Alexandria database"}, "ground_state": {"method": "r²SCAN", "program": "dft", "energy_above_hull_meV_per_atom": 67, "magnetic_order": "none"}, "notes_on_the_results": {"notes": ["The plasma frequency is 6.28 eV at 5° from c, 5.95 along b and 4.92 at 5° from the normal to the bc plane, with a root mean square of 5.74. On their own k-mesh, these sums have 0.34 states per eV and atom at the Fermi level.", "The resistivity times λ is 10.8 × 10⁻¹⁶ Ω m² at 5° from c, 12.1 along b and 16.9 at 5° from the normal to the bc plane, with a harmonic mean of 12.8."]}, "run_times": {"this_property": ["r²SCAN single point with band energies, 14 runs (11 atoms, 243 k-points): from 8 s (bands at 112 k-points) to 29 s (bands at 1,120 k-points) on 16 vCPUs (AMD EPYC), summing to 4.8 min.", "BoltzTraP2, band interpolation and Boltzmann transport, 4 runs (11 atoms, 7 bands): from 10 s (112 irreducible k-points) to 42 s (2,240 irreducible k-points) on 4 vCPUs (AMD EPYC), summing to 77 s.", "BoltzTraP2, band interpolation and Boltzmann transport (11 atoms, 7 bands, 6,344 irreducible k-points): 99 s on 32 vCPUs (Intel Xeon).", "Together these used 2.2 vCPU-hours."]}}